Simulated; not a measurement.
{"material": "amorphous SiO₂/largely crystalline HfO₂ with an oxide layer of 75% Po and 25% La", "family": "dipole layers between amorphous silica and largely crystalline hafnia", "design": {"dopant": "La", "codopant": "Po", "share": 75}, "added_cations_1e14_per_cm2": {"La": 1.81, "Po": 5.44}, "method": "Learned potentials made this structure. NEP89 quenched the two films, and PET-MAD relaxed them, and then, with every mass set to 25 u, melted the middle of the stack at 5000 K, held it at 3200 K for 4.5 ps, cooled it to 1400 K in 9 ps and then to 100 K, and relaxed it. r²SCAN at 500 eV (PAW, Γ point, dipole correction) then relaxed it for up to 12 steps, towards 0.12 eV/Å. Atoms tagged 0 stayed where the potentials put them, and those tagged 2 moved as one body. The undoped stacks' and crystalline oxides' values were calculated beforehand in the DFT code, with the same PAW files. A threshold shift is the vacuum step of a blank, which is the same stack with a layer of HfO₂, less this stack's.", "check_against_measurements": "This method missed its check: for six elements, differences between mean shifts were 0.32 V off, where 0.25 was allowed and predicting no change gives 0.44. That supports a large change's direction, and not its size. The other quantities are unchecked. No measured shift was compared for Po.", "limits": "There is no silicon channel, gate metal or fixed charge, and the layer was put at the interface by hand. The potentials have no explicit long-range electrostatics. PET-MAD's energies favour large dipoles more than r²SCAN's do, so it probably exaggerates differences between layers. The slab's free faces can set its gap. The melt's height is fixed by an assumed volume for each oxide, which the added thickness mostly repeats.", "note": "This is one small glass. Its step scatters from glass to glass by 0.6 to 1.2 V, depending on the layer, so only the mean of many is a prediction. A state's shares are as the DFT code divides it among the atoms, and another division would give other shares.", "zero_of_the_shifts": "The blank only adds HfO₂ to HfO₂, which should shift nothing, yet its vacuum step lies 0.26 ± 0.05 V from that of the stack with no layer, for an unknown cause. So the zero of these shifts is unsure by about that much, and those from the blank were mostly more negative than the measured ones.", "threshold_shift_of_all_cells_V": {"mean": -0.697, "standard_error": 0.066, "cells": 127, "mean_from_the_stack_with_no_layer": -0.438}, "r2SCAN": {"vacuum_step_hafnia_less_silica_eV": -0.165, "slab_gap_eV": 3.066, "highest_filled_state_shares": {"O": 0.96, "Si": 0.0, "Hf": 0.04, "La": 0.0, "Po": 0.0}, "lowest_empty_state_shares": {"O": 0.5, "Si": 0.01, "Hf": 0.04, "La": 0.0, "Po": 0.45}, "threshold_shift_V": -1.186, "largest_force_left_eV_per_angstrom": 0.345, "dopants": {"La": {"effective_coordination_number": 5.59, "oxygen_bond_angstrom": 2.443, "share_of_its_oxygens_on_Si": 0.0, "share_of_its_oxygens_on_Hf": 1.0}, "Po": {"effective_coordination_number": 3.94, "oxygen_bond_angstrom": 2.094, "share_of_its_oxygens_on_Si": 0.06, "share_of_its_oxygens_on_Hf": 0.65}}, "Si_O_Si_bridges": 47, "oxygens_on_one_Si": 3, "O_O_bonds": 0}, "structure_from_the_learned_potentials": {"cell_angstrom": [10.5, 10.5, 30.0], "elements": "O O O O Si O O Si O Si O Si O O O O O Si Si O O Si Si Si O Si O O O Si O O O Si Si O O O Si O Si O O Si O Si O O Si O O O O O Si O O O O O O Si O Si Si O O O Si O O Si O O Hf O O O O O Hf O Hf Hf O O O Hf Hf O Hf Hf O O Hf Hf O O O O O O O O O Hf O O Hf Hf O O O O O O O Hf O O O Hf Hf Hf O Hf Hf O O O Hf O O O Hf O O O Hf O Hf O Hf O La Po O O La O O O Po O O O Po O O Po O O O O Po O Po", "tags": "11101010110011101010101001111111010100000111000000000001100111001111000111221212221211212222211111112212122121221211212111211122221221122111212211111111111111111111111", "positions_angstrom": [[2.502, 5.929, 11.695], [7.836, 8.392, 9.831], [10.104, 2.729, 12.166], [5.884, 2.443, 5.763], [0.85, 1.845, 11.694], [0.564, 1.267, 5.678], [7.956, 8.445, 15.299], [8.22, 1.629, 8.563], [8.734, 6.008, 9.671], [3.705, 5.42, 10.698], [4.979, 0.571, 7.529], [3.121, 4.092, 7.946], [6.632, 9.372, 11.926], [0.572, 9.469, 9.96], [1.092, 8.113, 12.181], [8.508, 2.124, 5.524], [9.246, 9.216, 11.913], [9.2, 8.319, 6.14], [1.499, 8.347, 9.233], [8.0, 7.351, 5.534], [5.671, 0.573, 10.307], [5.835, 0.018, 8.782], [7.839, 8.527, 11.428], [1.862, 1.843, 9.04], [3.276, 1.653, 5.894], [4.39, 7.867, 9.279], [8.441, 2.09, 10.101], [3.124, 5.01, 9.264], [10.277, 5.773, 11.844], [1.076, 6.629, 11.418], [8.119, 4.298, 11.604], [0.964, 6.932, 9.838], [7.012, 6.582, 7.811], [8.735, 5.739, 11.268], [3.934, 6.487, 6.433], [3.014, 8.59, 9.74], [9.583, 1.3, 7.76], [5.411, 6.386, 5.739], [4.66, 1.943, 6.713], [0.157, 7.94, 5.491], [6.974, 6.236, 6.21], [0.819, 0.302, 12.243], [3.213, 1.967, 9.955], [8.539, 2.714, 11.6], [1.915, 0.639, 7.949], [9.534, 1.0, 6.156], [1.792, 3.168, 8.078], [2.84, 7.321, 5.574], [8.152, 7.243, 8.772], [7.395, 0.229, 8.375], [2.162, 9.77, 5.688], [4.149, 7.168, 7.875], [7.429, 4.682, 5.892], [3.195, 5.057, 6.658], [1.643, 8.293, 6.071], [4.273, 4.07, 11.36], [4.702, 6.706, 10.432], [9.048, 9.944, 5.889], [7.467, 2.858, 7.805], [7.892, 6.961, 11.99], [2.913, 7.288, 15.233], [5.503, 0.191, 12.015], [4.41, 3.12, 7.802], [1.981, 0.748, 6.303], [3.679, 2.541, 11.42], [0.671, 1.771, 10.092], [5.512, 8.935, 8.935], [4.719, 1.689, 12.228], [7.337, 3.072, 6.197], [9.196, 7.953, 7.743], [1.437, 8.235, 7.668], [0.3, 9.437, 11.552], [3.121, 9.572, 14.723], [9.276, 2.209, 18.43], [2.098, 0.317, 24.081], [0.346, 6.716, 24.505], [4.166, 9.713, 12.179], [2.102, 9.564, 22.497], [3.014, 6.574, 17.483], [5.599, 9.571, 22.493], [9.097, 0.318, 24.079], [5.599, 7.044, 22.694], [9.051, 8.994, 20.342], [5.598, 0.321, 24.077], [2.331, 0.976, 19.574], [4.265, 9.672, 17.184], [5.598, 1.794, 22.687], [7.942, 1.102, 14.588], [7.35, 8.158, 22.977], [7.349, 4.276, 24.45], [5.598, 5.57, 24.082], [0.35, 2.903, 22.979], [3.85, 4.275, 24.454], [10.073, 4.65, 16.72], [7.096, 6.614, 18.774], [2.56, 8.603, 16.803], [1.856, 0.211, 16.897], [5.471, 8.346, 14.646], [6.07, 0.384, 13.687], [10.382, 0.061, 20.168], [0.349, 4.273, 24.45], [9.099, 7.039, 22.684], [3.92, 3.13, 20.896], [7.352, 6.718, 24.504], [3.812, 8.731, 20.833], [7.349, 2.908, 22.976], [2.099, 7.036, 22.691], [0.462, 8.09, 16.54], [3.847, 8.156, 22.981], [9.105, 1.695, 20.274], [7.349, 9.526, 24.452], [0.347, 9.523, 24.448], [7.359, 2.762, 20.77], [2.099, 1.786, 22.689], [5.116, 0.802, 19.394], [1.785, 5.052, 19.525], [3.846, 6.716, 24.509], [5.764, 9.567, 20.272], [9.1, 1.79, 22.689], [7.278, 8.11, 20.892], [5.614, 8.038, 18.978], [2.16, 3.174, 20.017], [3.848, 2.907, 22.979], [5.686, 3.233, 19.755], [5.71, 5.278, 19.576], [1.792, 9.68, 20.368], [2.098, 5.567, 24.082], [5.598, 4.322, 22.495], [3.848, 1.466, 24.505], [3.85, 9.525, 24.454], [5.218, 10.336, 15.446], [7.348, 1.468, 24.502], [9.096, 9.567, 22.494], [8.427, 2.867, 15.46], [3.638, 1.072, 18.03], [9.1, 4.316, 22.493], [0.348, 1.465, 24.508], [0.31, 2.742, 20.822], [8.309, 3.528, 17.438], [3.501, 3.016, 18.387], [9.098, 5.569, 24.076], [7.727, 0.048, 20.128], [0.35, 8.153, 22.976], [2.101, 4.315, 22.498], [0.133, 6.276, 18.346], [3.802, 8.088, 13.417], [7.79, 1.868, 12.693], [2.061, 8.521, 18.787], [3.692, 6.57, 19.693], [1.383, 2.99, 15.61], [3.903, 1.472, 15.794], [6.823, 0.602, 16.156], [6.928, 6.659, 14.864], [4.802, 5.665, 14.439], [0.388, 8.16, 20.855], [1.478, 5.475, 14.528], [1.972, 1.124, 15.071], [6.459, 3.107, 17.968], [8.516, 5.127, 18.724], [10.319, 4.305, 14.751], [9.626, 0.011, 14.783], [9.161, 6.208, 14.691], [6.77, 6.232, 16.822], [8.823, 7.786, 18.76], [3.238, 5.3, 15.699], [2.212, 2.544, 12.226], [9.933, 8.362, 14.802]]}, "structure_after_r2SCAN": {"cell_angstrom": [10.5, 10.5, 30.0], "elements": "O O O O Si O O Si O Si O Si O O O O O Si Si O O Si Si Si O Si O O O Si O O O Si Si O O O Si O Si O O Si O Si O O Si O O O O O Si O O O O O O Si O Si Si O O O Si O O Si O O Hf O O O O O Hf O Hf Hf O O O Hf Hf O Hf Hf O O Hf Hf O O O O O O O O O Hf O O Hf Hf O O O O O O O Hf O O O Hf Hf Hf O Hf Hf O O O Hf O O O Hf O O O Hf O Hf O Hf O La Po O O La O O O Po O O O Po O O Po O O O O Po O Po", "tags": "11101010110011101010101001111111010100000111000000000001100111001111000111221212221211212222211111112212122121221211212111211122221221122111212211111111111111111111111", "positions_angstrom": [[2.413, 5.922, 11.678], [7.778, 8.392, 9.812], [10.007, 2.687, 12.174], [5.884, 2.443, 5.763], [0.776, 1.852, 11.674], [0.564, 1.267, 5.678], [7.548, 8.494, 15.365], [8.22, 1.629, 8.563], [8.704, 6.006, 9.675], [3.648, 5.427, 10.705], [4.979, 0.571, 7.529], [3.121, 4.092, 7.946], [6.618, 9.411, 11.977], [0.531, 9.472, 9.936], [1.01, 8.111, 12.161], [8.508, 2.124, 5.524], [9.189, 9.215, 11.865], [9.2, 8.319, 6.14], [1.454, 8.333, 9.231], [8.0, 7.351, 5.534], [5.668, 0.569, 10.304], [5.835, 0.018, 8.782], [7.771, 8.532, 11.41], [1.862, 1.843, 9.04], [3.276, 1.653, 5.894], [4.357, 7.864, 9.29], [8.401, 2.071, 10.115], [3.092, 5.012, 9.262], [10.187, 5.783, 11.854], [0.985, 6.62, 11.408], [8.046, 4.289, 11.604], [0.878, 6.931, 9.829], [7.012, 6.582, 7.811], [8.651, 5.738, 11.271], [3.934, 6.487, 6.433], [2.963, 8.548, 9.749], [9.583, 1.3, 7.76], [5.411, 6.386, 5.739], [4.66, 1.943, 6.713], [0.157, 7.94, 5.491], [6.974, 6.236, 6.21], [0.748, 0.304, 12.219], [3.195, 1.973, 9.955], [8.437, 2.69, 11.622], [1.915, 0.639, 7.949], [9.534, 1.0, 6.156], [1.792, 3.168, 8.078], [2.84, 7.321, 5.574], [8.152, 7.243, 8.772], [7.395, 0.229, 8.375], [2.162, 9.77, 5.688], [4.149, 7.168, 7.875], [7.429, 4.682, 5.892], [3.195, 5.057, 6.658], [1.643, 8.293, 6.071], [4.209, 4.079, 11.373], [4.659, 6.698, 10.443], [9.048, 9.944, 5.889], [7.467, 2.858, 7.805], [7.808, 6.969, 11.965], [2.368, 7.441, 15.151], [5.399, 0.16, 11.998], [4.41, 3.12, 7.802], [1.981, 0.748, 6.303], [3.607, 2.554, 11.429], [0.646, 1.788, 10.07], [5.466, 8.945, 8.944], [4.634, 1.67, 12.202], [7.337, 3.072, 6.197], [9.196, 7.953, 7.743], [1.437, 8.235, 7.668], [0.238, 9.439, 11.524], [2.794, 9.78, 14.503], [8.679, 2.182, 18.433], [1.54, 0.098, 24.062], [-0.212, 6.496, 24.486], [4.117, 9.622, 12.05], [1.543, 9.344, 22.478], [2.413, 6.56, 17.387], [5.041, 9.352, 22.474], [8.539, 0.099, 24.06], [5.04, 6.824, 22.675], [8.503, 8.907, 20.352], [5.04, 0.101, 24.058], [1.781, 0.865, 19.616], [3.728, 9.711, 17.119], [5.04, 1.574, 22.668], [7.568, 1.106, 14.644], [6.791, 7.938, 22.958], [6.791, 4.056, 24.431], [5.04, 5.351, 24.063], [-0.208, 2.684, 22.96], [3.291, 4.055, 24.434], [9.543, 4.668, 16.77], [6.584, 6.635, 18.914], [2.027, 8.632, 16.807], [1.318, 0.225, 16.876], [5.042, 8.437, 14.786], [5.815, 0.354, 13.721], [9.826, -0.049, 20.152], [-0.21, 4.054, 24.431], [8.541, 6.82, 22.665], [3.37, 2.983, 20.882], [6.793, 6.498, 24.485], [3.25, 8.594, 20.81], [6.791, 2.688, 22.957], [1.54, 6.817, 22.672], [-0.051, 8.144, 16.533], [3.289, 7.936, 22.962], [8.547, 1.585, 20.258], [6.791, 9.306, 24.433], [-0.211, 9.303, 24.428], [6.827, 2.649, 20.786], [1.54, 1.567, 22.67], [4.553, 0.713, 19.423], [1.233, 5.038, 19.604], [3.288, 6.497, 24.49], [5.197, 9.492, 20.27], [8.541, 1.57, 22.67], [6.732, 7.892, 20.823], [5.064, 8.035, 18.913], [1.579, 3.147, 20.07], [3.29, 2.687, 22.96], [5.168, 3.262, 19.887], [5.168, 5.287, 19.671], [1.235, 9.578, 20.384], [1.54, 5.347, 24.063], [5.04, 4.102, 22.476], [3.29, 1.247, 24.486], [3.292, 9.305, 24.435], [4.759, 10.458, 15.467], [6.789, 1.248, 24.483], [8.538, 9.347, 22.475], [7.951, 2.902, 15.501], [3.072, 1.07, 18.1], [8.541, 4.097, 22.474], [-0.21, 1.245, 24.489], [-0.254, 2.6, 20.807], [7.724, 3.544, 17.495], [2.807, 2.99, 18.387], [8.54, 5.35, 24.057], [7.146, -0.072, 20.184], [-0.209, 7.933, 22.957], [1.542, 4.096, 22.479], [-0.39, 6.293, 18.421], [3.5, 8.181, 13.432], [7.637, 1.892, 12.721], [1.535, 8.473, 18.759], [3.149, 6.526, 19.619], [0.875, 3.026, 15.592], [3.406, 1.558, 15.814], [6.395, 0.656, 16.193], [6.454, 6.731, 14.98], [4.284, 5.869, 14.37], [-0.166, 8.015, 20.803], [0.926, 5.542, 14.52], [1.504, 1.186, 15.097], [5.883, 3.141, 18.062], [7.966, 5.118, 18.793], [9.771, 4.334, 14.823], [9.268, 0.022, 14.804], [8.666, 6.223, 14.726], [6.272, 6.245, 16.878], [8.297, 7.786, 18.717], [2.696, 5.425, 15.601], [2.13, 2.564, 12.209], [9.466, 8.371, 14.803]]}, "run_times": ["melt and quench of 2 cells with the learned potential PET-MAD, 64 runs (167 atoms): 2,121 to 5,614 s each on 4 vCPUs (AMD EPYC, Intel Xeon).", "r²SCAN relaxation, 128 runs (167 atoms): 525 to 2,650 s each on 16 vCPUs (AMD EPYC, Intel Xeon).", "HSE06 single point, 4 runs (167 atoms): 605 to 1,013 s each on 16 vCPUs (AMD EPYC)."]}